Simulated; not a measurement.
{"formula": "Y4In2O", "space_group": "P2_1/m", "property": "surface energy and work function", "of": {"face": "(1 0 -1)", "termination": "In, with 3 Y at 0.42 Å beneath it as cut"}, "method": {"name": "r²SCAN on a slab", "program": "dft", "known_error": "In our r²SCAN tests on four faces of Fe and Ni, work functions were 0.25 to 1.0 eV too low, and Fe's mean surface energy matched measurement; other magnets' are untested."}, "notes": ["The slab was started in the crystal's magnetic order, and no other was tried at the face.", "The surface stress is rough: in our test on one face of a metal, it went from 0.8 to 1.9 N/m with the mesh and the thickness.", "The cut breaks 12.9 Y–In (3.18 to 3.39 Å) bonds per nm², for the two new faces together.", "The slab is bare and stoichiometric. A learned potential (PET-OMat) chose its cut and starting positions, from which r²SCAN relaxed it. A reconstruction may have been missed, and no other thickness was tried."], "caution": "The crystal's structure or ground state is in some doubt; see the notes after the results.", "structure": {"cell": {"a": 6.37, "b": 6.851, "c": 9.068, "beta": 110.67}, "sites": [["Y", "2e", 0.0807, 0.25, 0.3513], ["Y", "2e", 0.1311, 0.25, 0.9497], ["Y", "4f", 0.464, 0.5024, 0.7236], ["In", "2e", 0.6926, 0.25, 0.0268], ["In", "2e", 0.8115, 0.25, 0.5873], ["O", "2e", 0.2984, 0.25, 0.208]], "relaxed_in": "r²SCAN", "starting_structure": "a calculated one from the Alexandria database", "slab": {"atoms": 28, "thickness_A": 11.9, "surface_cell": {"a": 6.85, "b": 9.06, "gamma": 90.0}}}, "values": {"surface_energy_J_per_m2": 0.89, "work_function_eV": 3.69, "tensile_surface_stress_averaged_over_directions_N_per_m": 0.4, "outer_atoms_move_out_from_slab_middle_A": {"In": 0.1}}, "ground_state": {"method": "r²SCAN", "program": "dft", "energy_above_hull_meV_per_atom": 40, "magnetic_order": "ferromagnetic", "kind_of_order_is_decided_in_this_method": false}, "notes_on_the_results": {"notes": ["Another cut of this face gives 0.82 J/m².", "The remaining notes are on the crystal's structure and ground state.", "The magnetic order is undecided, since a rougher run with opposed spins, which are slight within the atomic spheres, ended near or below parallel spins and wasn't followed up. DFT often gives a metal weak moments that the real one lacks, so this one's may not be real."]}, "run_times": {"this_property": ["The learned potential PET-OMat, first guess at the structure, which DFT may not use (14 atoms): 11 s on 4 vCPUs (AMD EPYC).", "The learned potential PET-OMat, screening and relaxations of candidate slabs, 3 runs (at most 96 atoms): from 45 s (1 face) to 3.0 min (14 faces) on 16 vCPUs, summing to 5.3 min.", "r²SCAN relaxation in a fixed cell, 5 runs (28 atoms, spin-polarised, cell with vacuum): from 2.3 min (24 k-points, 6 steps) to 5.3 min (24 k-points, 7 steps) on 16 vCPUs (AMD EPYC), summing to 18 min.", "r²SCAN single point, 8 runs (spin-polarised): from 87 s (14 atoms, 528 k-points) to 8.3 min (28 atoms, 54 k-points, cell with vacuum) on 16 vCPUs (AMD EPYC), summing to 24 min.", "Together these used 13 vCPU-hours.", "These runs were for 5 cuts of its faces together."]}}